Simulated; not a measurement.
{"series": "As in place of N at the dislocations of GaN", "what_changes": "the dislocation", "about": "These values are gathered from the members' own records, and the series may have further members that aren't given here. A pair of members is compared in the methods that have both. The methods disagree on it if two put it in opposite orders, each by more than any stated margin, and it's otherwise too close to tell if one is within that margin. Signs are counted likewise. A percentage is null where the mean size is within the margin. Agreement between methods doesn't show that they're right.", "quantities": [{"quantity": "the binding energy at the best place found, with the Fermi level at mid-gap unless a note says otherwise, in eV (positive for attraction)", "methods_and_checks": ["Plane-wave PAW DFT, on periodic arrays of dislocations 1 to 4 nm apart. r²SCAN relaxed the structures, and the other methods are single points. This kind of calculation missed its small check against measurements. In Si, r²SCAN binds neutral O 44% and neutral B 90% more strongly than measured, and neutral Au 53% more weakly, though measurements average over sites. A weaker check of sites, mostly against images of nitride alloys, passed with 9 of 10: in eight cases in GaN, AlN and diamond (four from one experiment) r²SCAN puts the solute on the observed side of the core, as its size alone would, and in GaN it picks the dislocation that gathers more Al, but not the one that gathers more Mg. Binding energies in other hosts, and the charge levels, are unchecked."], "members": [{"member": "perfect basal screw dislocation (shuffle set)", "r²SCAN": 1.28, "HSE06": 1.35, "dielectric-dependent r²SCAN hybrid": 1.33}, {"member": "threading edge (a-type) dislocation (5/7 ring)", "note": "Its charge is +2 at the core and 0 in the perfect crystal. Its Fermi level is 51% of the way up the gap.", "r²SCAN": 2.9, "HSE06": 3.16, "dielectric-dependent r²SCAN hybrid": 3.05}, {"member": "threading edge (a-type) dislocation (8 ring)", "note": "Its record lists doubts.", "r²SCAN": 3.53, "HSE06": 3.58, "dielectric-dependent r²SCAN hybrid": 3.44}, {"member": "threading screw (c-type) dislocation", "note": "Its charge is +2 at the core and 0 in the perfect crystal.", "r²SCAN": 3.28, "HSE06": 3.5, "dielectric-dependent r²SCAN hybrid": 3.46}, {"member": "threading mixed (a+c) dislocation", "note": "Its record lists doubts.", "r²SCAN": 3.9, "HSE06": 4.05, "dielectric-dependent r²SCAN hybrid": 4.22}], "agreement": {"margin": 0.03, "all methods": {"on_each_member's_sign": {"agree": 5, "disagree": 0}, "on_each_pair's_order": {"agree": 9, "disagree": 0, "too_close_to_tell": 1}}, "HSE06 against r²SCAN": {"on_each_member's_sign": {"agree": 5, "disagree": 0}, "on_each_pair's_order": {"agree": 10, "disagree": 0}, "mean_difference": 0.15, "mean_absolute_difference_as_percent_of_the_mean_size": 5.0, "mean_absolute_difference_in_changes_between_members_as_percent_of_their_mean_size": 9.7}, "dielectric-dependent r²SCAN hybrid against r²SCAN": {"on_each_member's_sign": {"agree": 5, "disagree": 0}, "on_each_pair's_order": {"agree": 9, "disagree": 0, "too_close_to_tell": 1}, "mean_difference": 0.122, "mean_absolute_difference_as_percent_of_the_mean_size": 5.3, "mean_absolute_difference_in_changes_between_members_as_percent_of_their_mean_size": 16.2}}}]}